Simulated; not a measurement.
{"formula": "CrRh6Al", "space_group": "P4/mmm", "property": "plasma frequency and Fermi velocity", "method": {"name": "r²SCAN", "program": "The DFT code and BoltzTraP2 26.3.1", "known_error": "In our tests on 28 metals, its plasma frequencies missed the measured ones by 13% in the median and were mostly too high, most of all in the magnets Fe and FeSn, at 1.7 and 2.6 times the measured."}, "notes": ["BoltzTraP2 interpolated the bands from 1521 irreducible k-points. The sums over the Fermi surface are at 300 K, without spin–orbit coupling. The plasma frequency is Drude's, unscreened. All electrons are taken to have one mean free path λ, which isn't calculated. Correlations that make electrons heavier are left out.", "These are the figures of the magnetic order that is given, and can change much with that order.", "The remaining notes are on the crystal's structure and ground state.", "r²SCAN puts the magnetic metals Cr, Fe and Co too low in energy beside many of their compounds, so one that has been made can seem unstable, most of all where that element is among its competing phases.", "r²SCAN can give a metal moments that are too large, or that the real one lacks, and can choose the wrong order."], "values": {"plasma_frequency_eV": 4.47, "rms_fermi_velocity_1e5_m_per_s": 3.6, "resistivity_times_mean_free_path_1e-16_ohm_m2": 10.1, "lowest_plasma_frequency_eV": 3.7, "highest_plasma_frequency_eV": 4.81, "resistivity_times_mean_free_path_along_best_axis_1e-16_ohm_m2": 9.16, "resistivity_times_mean_free_path_along_worst_axis_1e-16_ohm_m2": 12.9}, "structure": {"cell": {"a": 5.351, "c": 3.789}, "sites": [["Cr", "1a", 0, 0, 0], ["Rh", "2f", 0, 0.5, 0], ["Rh", "4k", 0.2472, 0.2472, 0.5], ["Al", "1c", 0.5, 0.5, 0]], "relaxed_in": "r²SCAN", "starting_structure": "a calculated one from the Alexandria database"}, "ground_state": {"method": "r²SCAN", "program": "dft", "energy_above_hull_meV_per_atom": 44, "magnetic_order": "antiferromagnetic"}, "notes_on_the_results": {"notes": ["The plasma frequency is 4.81 eV in the ab plane and 3.70 along c, with a root mean square of 4.47. On their own k-mesh, these sums have 0.80 states per eV and atom at the Fermi level.", "The resistivity times λ is 9.16 × 10⁻¹⁶ Ω m² in the ab plane and 12.9 along c, with a harmonic mean of 10.1."]}, "run_times": {"this_property": ["r²SCAN single point with band energies, 14 runs (16 atoms, 392 k-points, spin-polarised): from 34 s (bands at 100 k-points) to 2.0 min (bands at 320 k-points) on 16 vCPUs (Intel Xeon), summing to 16 min.", "BoltzTraP2, band interpolation and Boltzmann transport, 5 runs (16 atoms, 34 bands): from 5 s (48 irreducible k-points) to 31 s (1,521 irreducible k-points) on 4 vCPUs (Intel Xeon), summing to 65 s.", "Together these used 4.5 vCPU-hours."]}}